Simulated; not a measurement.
{"formula": "Cu2HgSiS4", "space_group": "Pmn2_1", "property": "core-level binding energy in X-ray photoemission", "of": {"line": "Hg 4f7/2"}, "method": {"name": "HSE06 without the valence electrons' spin–orbit coupling, with a core electron taken out of one atom in a supercell of 32 atoms, and the valence electrons relaxed (ΔSCF)", "program": "dft", "known_error": "In our tests without moments, this calculation in HSE06 put 15 measured lines of elements past Ti too low by 0.4 to 2.8 eV, so only differences between one element's crystals should be set against measurements."}, "notes": ["The hole leaves the supercell charged. The DFT code adds 0.30 eV for its periodic images, with the electrons' permittivity of 7.6 to 8.5 that it gives in r²SCAN.", "Counted from the valence band's top, an energy tells as much of that top as of the atom's charge, and a spectrum that is counted from the Fermi level would lie higher.", "The energies are the calculation's own, with no measured line to set their scale. In the supercell, the DFT code's search for a lower state of the electrons was off. Satellites, vibrations and surfaces are left out.", "The remaining notes are on the crystal's structure and ground state.", "r²SCAN puts Cu's and Ag's filled d levels too high, so such a compound's gap is typically 0.6 to 1.1 eV too narrow, and can close."], "structure": {"cell": {"a": 7.611, "b": 6.447, "c": 6.267}, "sites": [["Cu", "4b", 0.2489, 0.1734, 0], ["Hg", "2a", 0, 0.3479, 0.4949], ["Si", "2a", 0, 0.6812, 0.0056], ["S", "2a", 0, 0.3575, 0.0894], ["S", "2a", 0, 0.7117, 0.6648], ["S", "4b", 0.2228, 0.8407, 0.1362]], "relaxed_in": "r²SCAN", "starting_structure": "a calculated one from the Materials Project"}, "values": {"binding_energy_from_the_valence_band_top_eV": 98.59, "counted_from": "the valence band's top"}, "ground_state": {"method": "r²SCAN", "program": "dft", "energy_above_hull_meV_per_atom": 0, "magnetic_order": "none"}, "notes_on_the_results": {"notes": ["The same calculation in plain r²SCAN gives 100.19 eV. Part of that difference is the core's own, and alike in all of the element's crystals."]}, "run_times": {"this_property": ["HSE06 single point (16 atoms, 32 k-points): 68 s on 16 vCPUs (AMD EPYC).", "r²SCAN DFPT permittivity and Born charges with their ground state (16 atoms, 120 k-points, 1,440-point k-mesh for the field's response in a reduced basis): 5.5 min on 16 vCPUs (AMD EPYC).", "pydefect, image-charge correction: 2 s on 4 vCPUs (Intel Xeon).", "HSE06 ΔSCF core-level binding energy from a ground state and a spin-polarised core-hole run (32 atoms, 16 k-points): 14 min on 16 vCPUs (AMD EPYC).", "r²SCAN single point (16 atoms, 32 k-points): 18 s on 4 vCPUs (Intel Xeon).", "r²SCAN ΔSCF core-level binding energy from a ground state and a spin-polarised core-hole run (32 atoms, 16 k-points): 29 s on 16 vCPUs (AMD EPYC).", "Together these used 5.6 vCPU-hours."]}}